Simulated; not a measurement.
{"formula": "C16H10Br2F4N6O2", "space_group": "P-1", "property": "spin–orbit splittings at the band edges", "method": {"name": "r²SCAN with spin–orbit coupling", "program": "dft", "known_error": "In our tests on 11 semiconductors with no atom heavier than tellurium, r²SCAN's split-off energies were typically 5% under the measured ones (in Carrier and Wei, arXiv:cond-mat/0403409), while its gaps are usually too narrow, and its spin splittings have had only one test against measurement (Sakano et al., arXiv:1205.3005)."}, "notes": ["The bands, and so the gap, were made self-consistent with spin–orbit coupling, with no atom moved.", "The crystal has an inversion, which with time reversal keeps every level twofold, so no band's spins are split.", "Coordinates of k are in the reciprocal axes of the conventional cell.", "The remaining notes are on the crystal's structure and ground state.", "In a crystal of molecules, the gap in r²SCAN+rVV10 was typically 35 to 45% narrower than by G₀W₀ in our tests."], "structure": {"cell": {"a": 4.987, "b": 5.652, "c": 16.213, "alpha": 98.03, "beta": 91.61, "gamma": 104.33}, "sites": [["C", "2i", -0.0033, 0.0555, 0.4201], ["C", "2i", 0.0529, 0.6241, 0.8689], ["C", "2i", 0.1538, 0.4355, 0.8269], ["C", "2i", 0.1398, 0.8304, 0.5194], ["C", "2i", 0.1382, 0.8845, 0.4385], ["C", "2i", 0.1781, 0.4344, 0.0742], ["C", "2i", 0.36, 0.9068, 0.8091], ["C", "2i", 0.4589, 0.718, 0.7664], ["H", "2i", 0.0687, 0.2457, 0.8361], ["H", "2i", 0.1832, 0.0731, 0.0541], ["H", "2i", 0.4287, 0.2708, 0.0011], ["H", "2i", 0.4473, 0.0976, 0.8016], ["H", "2i", 0.3761, 0.2408, 0.2756], ["O", "2i", 0.2718, 0.6507, 0.0619], ["N", "2i", 0.1548, 0.8601, 0.8596], ["N", "2i", 0.2708, 0.2437, 0.0406], ["N", "2i", 0.3566, 0.4824, 0.7747], ["Br", "2i", 0.328, 0.7377, 0.3562], ["F", "2i", -0.0152, 0.1096, 0.3429], ["F", "2i", 0.2757, 0.67, 0.5407]], "relaxed_in": "r²SCAN+rVV10", "starting_structure": "a measured one from the Crystallography Open Database"}, "values": {"r²SCAN_gap_without_the_coupling_eV": 2.77, "r²SCAN_gap_with_the_coupling_eV": 2.77, "valence_top_at": "zone-boundary point k = (0.5, 0, 0)", "conduction_bottom_at": "zone-boundary point k = (0, 0.5, −0.5)", "valence_spin_splitting_meV": 0, "valence_spin_splitting_coefficient_α_eV_Å": 0, "conduction_spin_splitting_meV": 0, "conduction_spin_splitting_coefficient_α_eV_Å": 0}, "ground_state": {"method": "r²SCAN+rVV10", "program": "dft", "energy_above_hull_meV_per_atom": 302, "magnetic_order": "none"}, "notes_on_the_results": {"notes": ["Without the coupling, neither edge is a threefold level that lies clear of the other bands, so no split-off energy is given.", "The remaining notes are on the crystal's structure and ground state.", "Its volume ends 8% smaller than in the measured structure from which it began. The calculation leaves out thermal and zero-point expansion."]}, "run_times": {"this_property": ["r²SCAN single point, 2 runs (40 atoms): 7 s (24 k-points) and 17 s (112 k-points) on 16 vCPUs (AMD EPYC).", "r²SCAN single point with band energies, 3 runs (40 atoms, 24 k-points): from 9 s (bands at 15 k-points) to 25 s (bands at 96 k-points) on 16 vCPUs, summing to 47 s.", "r²SCAN+SOC single point with band energies (40 atoms, 24 k-points, with a search for the band edges over many further k-points): 18 s on 16 vCPUs (AMD EPYC).", "Together these used 24 vCPU-minutes."]}}